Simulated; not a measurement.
{"formula": "Sc2AgAl3", "space_group": "Fmmm", "property": "electric field gradients and quadrupole couplings", "method": {"name": "r²SCAN", "program": "dft", "known_error": "In our tests on 74 crystals, none a known magnet or with a U, 83 quadrupole couplings lay typically 10% from the measured ones, but small ones can be far off, and in four salts with nearly degenerate d orbitals Fe's Mössbauer splittings were mostly 1.6 to 3 times too large."}, "notes": ["The gradients are for atoms at rest. Vzz is the tensor's principal value of largest size. A coupling is the size of eQVzz/h, for the isotope's tabulated quadrupole moment Q (Stone, IAEA, INDC(NDS)-0833, 2021). A site's number counts its element's sites in the structure's order.", "The gradients are those of the magnetic state, whose order, uneven filling of the orbitals or slight distortion can give a site a gradient or an asymmetry that the structure's symmetry forbids. Where it makes a site's atoms differ, the largest is given. An NQR line leaves out the hyperfine field of that order, which would split it."], "caution": "Some of these results are doubtful; see the notes after them.", "values": {"sites": {"Sc1": {"Vzz_1e21_V_per_m2": -3.11, "asymmetry": 0.14, "isotope": "45Sc", "quadrupole_coupling_size_MHz": 16.5, "highest_NQR_line_MHz": 3.54}, "Sc2": {"Vzz_1e21_V_per_m2": -3.19, "asymmetry": 0.13, "isotope": "45Sc", "quadrupole_coupling_size_MHz": 17.0, "highest_NQR_line_MHz": 3.63}, "Ag": {"Vzz_1e21_V_per_m2": 5.94, "asymmetry": 0.02}, "Al1": {"Vzz_1e21_V_per_m2": 2.97, "asymmetry": 0.15, "Vzz_axis": "along a", "isotope": "27Al", "quadrupole_coupling_size_MHz": 10.5, "highest_NQR_line_MHz": 3.15}, "Al2": {"Vzz_1e21_V_per_m2": 2.3, "asymmetry": 0.22, "Vzz_axis": "along a", "isotope": "27Al", "quadrupole_coupling_size_MHz": 8.14, "highest_NQR_line_MHz": 2.42}}}, "structure": {"cell": {"a": 6.386, "b": 8.957, "c": 15.566}, "sites": [["Sc", "8f", 0.25, 0.25, 0.25], ["Sc", "8g", 0.2484, 0, 0], ["Ag", "8i", 0, 0, 0.3327], ["Al", "8i", 0, 0, 0.1666], ["Al", "16m", 0, 0.248, 0.4166]], "relaxed_in": "r²SCAN", "starting_structure": "a calculated one from the Alexandria database"}, "ground_state": {"method": "r²SCAN", "program": "dft", "energy_above_hull_meV_per_atom": 28, "magnetic_order": "ferromagnetic", "kind_of_order_is_decided_in_this_method": false}, "notes_on_the_results": {"notes": ["By Löwdin's projections, Al1's p orbital along the axis of Vzz holds 0.85 electrons, and the two across it 0.89 each on average; Al2's p orbital along the axis of Vzz holds 0.76 electrons, and the two across it 0.89 each on average. These counts move charge from anions to cations, so they compare only between sites with like neighbours, and to about 0.03 electron. In our tests an imbalance of under 0.2 electron followed the gradient poorly.", "At Sc1, Sc2 and Ag, a coarser mesh of k-points may change the gradient by up to a quarter, or by 0.04 × 10²¹ V/m² where it is small.", "The remaining notes are on the crystal's structure and ground state.", "The crystal lies 28 meV per atom above another structure of this formula, one from our own calculations in space group P6_3/mmc.", "The magnetic order is undecided, since the lowest states are too close to rank with confidence. DFT often gives a metal weak moments that the real one lacks, so this one's may not be real."]}, "run_times": {"this_property": ["r²SCAN single point with electric field gradients, 2 runs (12 atoms, spin-polarised): 17 s (384 k-points) and 24 s (800 k-points) on 16 vCPUs (AMD EPYC).", "r²SCAN single point (12 atoms, 384 k-points, spin-polarised): 19 s on 16 vCPUs (AMD EPYC).", "Together these used 16 vCPU-minutes."]}}